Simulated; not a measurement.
{"formula": "TeSe3O", "space_group": "P1", "property": "band gap under pressure", "method": {"name": "r²SCAN+rVV10, from cells of slightly less and more volume with the shape and atoms relaxed, at 0 K", "program": "dft", "known_error": "In our tests of r²SCAN on nine mostly stiff crystals without moments, the gap's dE/d ln V was on average 1.0 eV from the measured one and its dE/dP 7 meV per GPa, though a soft crystal's error per GPa can be many times that."}, "notes": ["Its molecules, chains or layers are only weakly bound to one another, so the modulus, and any slope per GPa, is rough.", "The slopes leave out spin–orbit coupling, which can change them.", "The remaining notes are on the crystal's structure and ground state.", "The gap in r²SCAN+rVV10 is typically 20 to 30% too narrow, by our tests."], "caution": "The crystal's structure or ground state is in some doubt; see the notes after the results.", "values": {"gap_slope_with_pressure_meV_per_GPa": -220, "gap_slope_with_log_volume_eV": 2.42, "least_direct_gap_slope_with_log_volume_eV": 2.69, "hydrostatic_bulk_modulus_GPa": 11.0}, "structure": {"cell": {"a": 4.244, "b": 8.382, "c": 8.021, "alpha": 80.02, "beta": 84.12, "gamma": 76.17}, "sites": [["Te", "1a", 0, 0, 0], ["Te", "1a", 0.4194, 0.1276, 0.6129], ["Se", "1a", 0.1905, 0.6781, 0.0562], ["Se", "1a", 0.1379, 0.7744, 0.5102], ["Se", "1a", 0.2838, 0.3642, 0.8166], ["Se", "1a", 0.4877, 0.6732, 0.2886], ["Se", "1a", 0.8934, 0.5628, 0.6702], ["Se", "1a", 1.0449, 0.2538, 0.3942], ["O", "1a", 0.0837, 1.0224, 0.7573], ["O", "1a", 0.5671, 0.0151, 0.9612]], "relaxed_in": "r²SCAN+rVV10", "starting_structure": "a calculated one from the Alexandria database"}, "ground_state": {"method": "r²SCAN+rVV10", "program": "dft", "energy_above_hull_meV_per_atom": 134, "band_gap_eV": 1.49, "band_gap_with_spin_orbit_eV": 1.45, "magnetic_order": "none"}, "notes_on_the_results": {"notes": ["With 2% less and more volume (steps of 0.02 in ln V), and the shape and atoms relaxed, the pressure changes by +0.23 and −0.21 GPa, which is a bulk modulus of 11.0 GPa. Each 1% of volume changes a by 0.45%, b by 0.09% and c by 0.46%, and the angles too.", "The r²SCAN+rVV10 gap changes by −49 meV when squeezed and by +48 meV when stretched, so dE/d ln V is 2.42 eV and dE/dP is −219.5 meV per GPa.", "The least direct gap changes by −54 meV when squeezed and by +53 meV when stretched, so its dE/d ln V is 2.69 eV and its dE/dP is −243.5 meV per GPa.", "The remaining notes are on the crystal's structure and ground state.", "The crystal's relaxation moved far from the starting structure."]}, "run_times": {"this_property": ["r²SCAN+rVV10 relaxation in a fixed cell, 11 runs (10 atoms, 144 k-points): from 29 s (3 steps) to 84 s (10 steps) on 16 vCPUs (AMD EPYC), summing to 9.8 min.", "r²SCAN+rVV10 single point with band energies, 3 runs (10 atoms, 48 k-points): from 11 s (bands at 63 k-points) to 16 s (bands at 86 k-points) on 16 vCPUs (AMD EPYC), summing to 39 s.", "Together these used 2.8 vCPU-hours."]}}